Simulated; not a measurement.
{"formula": "BiScTeO6", "space_group": "P-31c", "property": "dielectric response", "method": {"name": "r²SCAN perturbation theory, at 0 K", "program": "dft", "known_error": "In our tests of r²SCAN on salts of Pb or Bi, without spin–orbit coupling, the static permittivity was typically 17% from the measured one and up to 68% (12 crystals), and no electronic permittivity under 10 was compared with a measurement."}, "notes": ["The indices and the reflectance, at normal incidence, hold well below the gap and above the vibrations, and the polarisability is by Clausius and Mossotti's relation. A single permittivity is a mean over directions, and the single index and the reflectance follow from the mean electronic permittivity. The principal indices are listed lowest first, and the birefringence is their spread.", "Tensors have x along a and y in the plane of a and b, and a Born tensor is that of the atom at its site's listed position, with a row for each direction of the field.", "The listed frequencies are harmonic, at Γ and transverse, with each degenerate set given once. Stability away from Γ wasn't calculated.", "The remaining notes are on the crystal's structure and ground state.", "With spin–orbit coupling a gap in r²SCAN is usually too narrow, so it needn't be nearer the real one than the gap without."], "values": {"static_permittivity": 28.7, "electronic_permittivity": 4.72, "ionic_permittivity": 24.0, "refractive_index": 2.17, "principal_refractive_indices": [2.138, 2.191, 2.191], "birefringence": 0.053, "reflectance_below_the_gap": 0.137, "electronic_polarisability_Å3_per_formula_unit": 16.1, "static_permittivity_tensor": [[27.9, 0, 0], [0, 27.9, 0], [0, 0, 30.3]], "electronic_permittivity_tensor": [[4.8, 0, 0], [0, 4.8, 0], [0, 0, 4.57]], "born_charges_e": [{"site": "Bi", "mean": 5.15, "tensor": [[4.96, -0.15, 0], [0.15, 4.96, 0], [0, 0, 5.51]]}, {"site": "Sc", "mean": 3.84, "tensor": [[4.26, 0, 0], [0, 4.26, 0], [0, 0, 2.98]]}, {"site": "Te", "mean": 5.58, "tensor": [[5.81, 0, 0], [0, 5.81, 0], [0, 0, 5.14]]}, {"site": "O", "mean": -2.43, "tensor": [[-2.3, 0.04, 0.58], [-0.09, -2.71, -1.18], [0.45, -1.15, -2.27]]}], "infrared_active_frequencies_cm-1": [75, 97, 97, 153, 185, 200, 307, 344, 377, 439, 472, 512, 571, 596], "permittivity_that_each_adds": [0.17, 5.22, 10.1, 1.26, 0.02, 0.7, 0.87, 0.55, 2.28, 1.13, 0.8, 0.2, 0.27, 0.4], "other_optical_frequencies_cm-1": [105, 128, 140, 156, 228, 295, 295, 325, 348, 348, 429, 484, 513, 573, 575, 576, 639, 680, 686, 703], "highest_polar_longitudinal_frequency_cm-1": 713}, "structure": {"cell": {"a": 5.357, "c": 9.79}, "sites": [["Bi", "2b", 0, 0, 0], ["Sc", "2c", "1/3", "2/3", 0.25], ["Te", "2d", "2/3", "1/3", 0.25], ["O", "12i", 0.0244, 0.3778, 0.6401]], "relaxed_in": "r²SCAN", "starting_structure": "a calculated one from the Alexandria database"}, "ground_state": {"method": "r²SCAN", "program": "dft", "energy_above_hull_meV_per_atom": 24, "magnetic_order": "none"}, "notes_on_the_results": {"notes": ["Of the 24.0 that the ions add to the mean permittivity, 10.1 comes from the vibration at 97 cm⁻¹ (kinetic energy 56% Bi, 21% O and 17% Te), 5.22 from that at 97 cm⁻¹ (48% Bi, 30% O and 22% Te) and 2.28 from that at 377 cm⁻¹ (78% O and 22% Te). The lowest vibration that adds 0.1 or more is at 75 cm⁻¹ (98% Bi), and adds 0.17. The polar vibrations' mean frequency, weighted by what each adds and taken over inverse squares, is 116 cm⁻¹.", "The lowest optical vibration's kinetic energy is 98% Bi, and the highest one's 81% O and 14% Te.", "The structure's symmetry forbids piezoelectricity.", "The remaining notes are on the crystal's structure and ground state.", "Without spin–orbit coupling, a wide gap in r²SCAN of an oxide of Bi is typically within about 10% of the measured edge of absorption."]}, "run_times": {"this_property": ["r²SCAN DFPT Γ-point phonons, permittivity and Born charges with their ground state (18 atoms, 75 k-points, further k-points of its own for the field's response): 34 s on 16 vCPUs (AMD EPYC)."]}}